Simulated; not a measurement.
{"formula": "NbO(AsO4)", "space_group": "Pna2_1", "property": "electric field gradients and quadrupole couplings", "method": {"name": "r²SCAN", "program": "dft", "known_error": "In our tests on 74 crystals, 83 quadrupole couplings of various elements lay typically 10% from the measured ones, and within 25% four times in five, though small ones can be far off."}, "notes": ["The gradients are for atoms at rest. Vzz is the tensor's principal value of largest size. A coupling is the size of eQVzz/h, for the isotope's tabulated quadrupole moment Q (Stone, IAEA, INDC(NDS)-0833, 2021). A site's number counts its element's sites in the structure's order.", "The remaining notes are on the crystal's structure and ground state.", "In a wide-gap oxide of Ti, V, Nb, Ta, Mo or W, the gap in r²SCAN is typically 0 to 15% below the measured edge of absorption, by our tests."], "structure": {"cell": {"a": 11.647, "b": 6.798, "c": 5.426}, "sites": [["Nb", "4a", 0.0591, 0.1593, 0], ["As", "4a", 0.1541, 0.4686, 0.4791], ["O", "4a", 0.0101, 0.0314, 0.2897], ["O", "4a", 0.0853, 0.6842, 0.5049], ["O", "4a", 0.1123, 0.3106, 0.6968], ["O", "4a", 0.1339, 0.3798, 0.1958], ["O", "4a", 0.2049, 0.0129, 0.0116]], "relaxed_in": "r²SCAN", "starting_structure": "a guess, made by putting other elements into another crystal's structure, and relaxing or resizing it with learned potentials"}, "values": {"sites": {"Nb": {"Vzz_1e21_V_per_m2": 3.53, "asymmetry": 0.48, "isotope": "93Nb", "quadrupole_coupling_size_MHz": 27.3, "highest_NQR_line_MHz": 4.46}, "As": {"Vzz_1e21_V_per_m2": -1.83, "asymmetry": 0.76, "Vzz_axis": "at 15° to its shortest bond (to O)", "isotope": "75As", "quadrupole_coupling_size_MHz": 13.7, "highest_NQR_line_MHz": 7.5}, "O1": {"Vzz_1e21_V_per_m2": 1.52, "asymmetry": 0.12, "isotope": "17O", "quadrupole_coupling_size_MHz": 0.941, "highest_NQR_line_MHz": 0.282}, "O2": {"Vzz_1e21_V_per_m2": 13.1, "asymmetry": 0.1, "isotope": "17O", "quadrupole_coupling_size_MHz": 8.09, "highest_NQR_line_MHz": 2.42}, "O3": {"Vzz_1e21_V_per_m2": 13.7, "asymmetry": 0.04, "isotope": "17O", "quadrupole_coupling_size_MHz": 8.47, "highest_NQR_line_MHz": 2.54}, "O4": {"Vzz_1e21_V_per_m2": 13.4, "asymmetry": 0.05, "isotope": "17O", "quadrupole_coupling_size_MHz": 8.31, "highest_NQR_line_MHz": 2.49}, "O5": {"Vzz_1e21_V_per_m2": 13.0, "asymmetry": 0.06, "isotope": "17O", "quadrupole_coupling_size_MHz": 8.02, "highest_NQR_line_MHz": 2.4}}}, "ground_state": {"method": "r²SCAN", "program": "dft", "energy_above_hull_meV_per_atom": 7, "magnetic_order": "none"}, "notes_on_the_results": {"notes": ["By Löwdin's projections, As's p orbital along the axis of Vzz holds 0.64 electrons, and the two across it 0.64 each on average. These counts move charge from anions to cations, so they compare only between sites with like neighbours, and to about 0.03 electron. In our tests an imbalance of under 0.2 electron followed the gradient poorly.", "The remaining notes are on the crystal's structure and ground state.", "The crystal lies 7 meV per atom above another structure of this formula, one from OQMD in space group P4/n."]}, "run_times": {"this_property": ["r²SCAN single point with electric field gradients (28 atoms, 108 k-points): 19 s on 16 vCPUs (AMD EPYC).", "r²SCAN single point (28 atoms, 108 k-points): 27 s on 16 vCPUs (AMD EPYC).", "Together these used 12 vCPU-minutes."]}}